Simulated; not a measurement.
{"formula": "Rb3TlTe4", "space_group": "Immm", "property": "band gap", "method": {"name": "HSE06, without phonons or spin–orbit coupling, but for the values that name the coupling", "program": "dft", "known_error": "In our tests on 56 compounds of Tl, Pb or Bi, HSE06 without spin–orbit coupling missed the measured gap by 0.5 eV on average, and was usually too wide."}, "notes": ["HSE06's band edges were sought on its k-mesh, at points where the ground state's bands lie at or near their edges, and where its own levels pointed to a narrower gap. So a place that symmetry doesn't fix is usually taken from those bands, and is only rough.", "The change that spin–orbit coupling makes to the gap is from HSE06 made self-consistent with it.", "In our tests on 16 gaps under 4 eV, HSE06 with the coupling was 0.2 eV narrower than measured on average, and it can be 1 eV narrower in an ionic crystal.", "Coordinates of k are in the reciprocal axes of the conventional cell.", "The remaining notes are on the crystal's structure and ground state.", "The ground state's two gaps alone don't show whether spin–orbit coupling has inverted the bands."], "caution": "Some of these results are doubtful; see the notes after them.", "structure": {"cell": {"a": 5.273, "b": 6.995, "c": 19.716}, "sites": [["Rb", "2a", 0, 0, 0], ["Rb", "4j", 0.5, 0, 0.2986], ["Tl", "2c", 0.5, 0.5, 0], ["Te", "8l", 0, 0.3004, 0.3758]], "relaxed_in": "r²SCAN+rVV10", "starting_structure": "a calculated one from the Alexandria database"}, "values": {"band_gap_eV": 0.58, "gap_type": "indirect", "valence_top_at": "near k = (0.45, 0.41, 0.97)", "conduction_bottom_at": "zone-boundary point k = (0, 0.5, 0.5)", "least_direct_gap_eV": 0.79, "least_direct_gap_at": "zone-boundary point k = (0, 0.5, 0.5)", "band_gap_with_spin_orbit_eV": 0.42, "least_direct_gap_with_spin_orbit_eV": 0.58}, "ground_state": {"method": "r²SCAN+rVV10", "program": "dft", "energy_above_hull_meV_per_atom": 93, "band_gap_eV": 0.23, "band_gap_with_spin_orbit_eV": 0.09, "magnetic_order": "none"}, "notes_on_the_results": {"notes": ["In so narrow a gap the coupling may have inverted the bands, which this calculation doesn't check."]}, "run_times": {"this_property": ["HSE06 single point with band energies, 6 runs (8 atoms): from 14 s (15 k-points, bands at 5 k-points) to 36 s (32 k-points, bands at 5 k-points) on 16 vCPUs (Intel Xeon), summing to 2.4 min.", "HSE06+SOC single point with band energies, 2 runs (8 atoms, 32 k-points): 93 s (bands at 2 k-points) and 1.8 min (bands at 7 k-points) on 32 vCPUs (Intel Xeon).", "Together these used 2.4 vCPU-hours."]}}